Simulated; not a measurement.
{"formula": "K3NbSe4", "space_group": "Pnma", "property": "point defect", "of": {"defect": "As on Se's site", "site": ["Se", "4c", 0.4824, 0.25, 0.0848]}, "method": {"name": "DD-RSH-CAM supercell at one k-point, with the atoms held where r²SCAN+rVV10 left them after a search in PBEsol, and corrected for its size", "program": "VASP 6.6.1, with our DFT code for the band gap and the permittivities, and pydefect 0.10.1 for the correction", "known_error": "Four deep acceptors' levels were 0.4 to 1.2 eV deeper than measured."}, "notes": ["Charges from +1 to −1 were calculated, in a supercell of 64 atoms whose images lie 13.6 Å apart. There, at one mean-value k-point, away from Γ, VASP relaxed 13 defect structures with PBEsol, and then, with r²SCAN+rVV10, the best at each charge that the defect held. A relaxation stops, often at its first step in the second functional, once it is predicted to gain under 4 meV more in the first or 8 meV in the second, and that gain is counted. One that runs out of steps may have up to 50 meV left. The size correction (after Kumagai and Oba) uses a static permittivity of 6.9 to 10.8 by axis. Of three sites it is on the one that is lowest at a charge of −1, by 0.02 and 0.05 eV in PBEsol. Its other charges were started only there, and on another site its levels may differ.", "VASP then ran DD-RSH-CAM on three of the defect's structures and on the perfect cell, with the atoms held. Those are the states that were stable in r²SCAN or might become so, and the hybrid hasn't tested any other charge. The valence-band top is the perfect cell's highest level, moved by r²SCAN's step from its k-point to the true top, and the gap of 3.6 eV is DD-RSH-CAM's by our DFT code. DD-RSH-CAM's share of exact exchange falls from 100% at short range to 24% at long range, which is the inverse of the crystal's electronic permittivity, and is half way between at 0.4 Å. Where a band edge is made of d levels whose shell isn't full, DD-RSH-CAM's gap can be far too wide: by 1 to 3 eV in the monoxides from MnO to NiO (Liu et al., 2020, J. Phys.: Condens. Matter 32, 015502). In our tests it is 0.7 eV too wide in TiO₂, whose shell is empty, and in LiCoO₂, whose cobalt has no moment, it is 6.5 eV where HSE06 gives 4.2.", "Only the nearest neighbours are listed, so longer bonds may be left out.", "The remaining notes are on the crystal's structure and ground state.", "The gap in r²SCAN+rVV10 is typically 20 to 30% too narrow, by our tests."], "caution": "Some of these results are doubtful; see the notes after them.", "values": {"host_band_gap_eV": 3.59, "stable_charges": [0, -1], "further_charges_may_be_stable": true, "transition_levels": [{"charges": "0/-1", "above_valence_band_eV": 1.73, "below_conduction_band_eV": 1.86}]}, "structure": {"cell": {"a": 9.597, "b": 11.005, "c": 9.659}, "sites": [["K", "4c", 0.1298, 0.25, 0.0886], ["K", "8d", 0.0562, 0.5457, 0.2923], ["Nb", "4c", 0.2122, 0.25, 0.5156], ["Se", "4c", 0.19, 0.25, 0.7624], ["Se", "4c", 0.4824, 0.25, 0.0848], ["Se", "8d", 0.1657, 0.5698, 0.9479]], "relaxed_in": "r²SCAN+rVV10", "starting_structure": "a calculated one from the Materials Project"}, "ground_state": {"method": "r²SCAN+rVV10", "program": "our DFT code", "energy_above_hull_meV_per_atom": 0, "magnetic_order": "none"}, "notes_on_the_results": {"notes": ["As the Fermi level rises through the gap, the defect's charge goes from 0 to −1. (0/−1) lies 1.73 eV above the valence-band top and 1.86 eV below the conduction-band bottom. No positive state was found to be stable in the gap (but no starting structure put a second hole into the first one's distortion).", "Counting from the valence-band top, the study from r²SCAN+rVV10's energies, in HSE06's gap of 2.7 eV, has (0/−1) at 1.49 eV. That puts (0/−1) 1.17 eV below HSE06's conduction-band bottom. That study's energy at a charge of 0 isn't plain r²SCAN's, whose self-interaction tends to spread a carrier. The trapped hole's energy is taken from its orbital, as calculated in the same structure without that carrier.", "At a charge of −1, it has 1 Nb at 2.38 Å, where Se had 1 Nb at 2.41 Å. At a charge of 0, with one unpaired electron and 52% of the atoms' spin on one As, it has 1 Nb at 2.44 Å and 1 K at 3.35 Å, where Se had 1 Nb at 2.41 Å and 1 K at 3.38 Å.", "At a charge of −1, DD-RSH-CAM leaves a force of 0.8 eV/Å, net of any in the perfect cell, on an atom, so that state might gain up to some tenths of an eV by relaxing. With self-interaction taken out, the study in r²SCAN traps a hole 1.49 eV from the valence-band top, at a charge of 0. Methods can differ by half an eV or more on such a carrier, even on one structure."]}, "run_times": {"this_property": ["Our DFT code, r²SCAN DFPT permittivity and Born charges with their ground state (32 atoms, 3×3×3 k-mesh, further k-points of its own for the field's response): 2.6 min on 16 vCPUs (Intel Xeon).", "Our DFT code, RPA@r²SCAN dielectric matrix at one q-point with its ground state (32 atoms, 1 k-point, 4,256 empty bands, 100 eV screening cutoff): 6.0 min on 16 vCPUs (Intel Xeon).", "Our DFT code, DD-RSH-CAM single point (32 atoms, 4 k-points): 2.7 min on 32 vCPUs (AMD EPYC).", "Our DFT code, r²SCAN single point (32 atoms, 8 k-points): 24 s on 4 vCPUs (AMD EPYC).", "Our DFT code, r²SCAN single point (32 atoms, 36 k-points): 13 s on 16 vCPUs (AMD EPYC).", "Our DFT code, r²SCAN single point with band energies, 2 runs (32 atoms): 9 s (3×3×3 k-mesh, bands at 4 k-points) and 27 s (8 k-points, bands at 46 k-points) on 16 vCPUs (AMD EPYC).", "Our DFT code, r²SCAN single point with band energies (32 atoms, 8 k-points, bands at 4 k-points): 27 s on 4 vCPUs (AMD EPYC).", "Our DFT code, HSE06 single point (32 atoms, 4 k-points): 3.0 min on 32 vCPUs (Intel Xeon).", "Our DFT code, r²SCAN DFPT Γ-point phonons, permittivity and Born charges with their ground state (32 atoms, 3×3×3 k-mesh, further k-points of its own for the field's response): 7.2 min on 16 vCPUs (Intel Xeon).", "pydefect, finite-size charge corrections, 20 runs: 1 to 3 s each on 4 vCPUs (AMD EPYC), summing to 48 s.", "Its runs, timed or not, include those on the perfect crystal, and the semilocal search for the defect's structures."]}}